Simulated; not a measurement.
{"formula": "Ti2Mn2CoIrGe2", "space_group": "P-4m2", "property": "electric field gradients and quadrupole couplings", "method": {"name": "r²SCAN", "program": "dft", "known_error": "These runs use's own PAW data, which differ from the ground state's."}, "notes": ["The gradients are for atoms at rest. Vzz is the tensor's principal value of largest size. A coupling is the size of eQVzz/h, for the isotope's tabulated quadrupole moment Q (Stone, IAEA, INDC(NDS)-0833, 2021). A site's number counts its element's sites in the structure's order.", "Spin–orbit coupling is left out, which can move the gradients at and beside Ir. In our tests it moved some heavy elements' by next to nothing, and Bi's in Bi₂Se₃ by over half.", "The remaining notes are on the crystal's structure and ground state.", "r²SCAN puts the magnetic metals Cr, Fe and Co too low in energy beside many of their compounds, so one that has been made can seem unstable, most of all where that element is among its competing phases."], "caution": "Some of these results are doubtful; see the notes after them.", "structure": {"cell": {"a": 4.15, "c": 5.887}, "sites": [["Ti", "2g", 0, 0.5, 0.2442], ["Mn", "1a", 0, 0, 0], ["Mn", "1c", 0.5, 0.5, 0.5], ["Co", "1b", 0.5, 0.5, 0], ["Ir", "1d", 0, 0, 0.5], ["Ge", "2g", 0, 0.5, 0.7606]], "relaxed_in": "r²SCAN", "starting_structure": "a calculated one from the Open Quantum Materials Database"}, "values": {"sites": {"Ti": {"Vzz_1e21_V_per_m2": 1.62, "asymmetry": 0.84, "isotope": "49Ti", "quadrupole_coupling_size_MHz": 9.66, "highest_NQR_line_MHz": 1.91}, "Mn1": {"Vzz_1e21_V_per_m2": -0.94, "asymmetry": 0.0, "isotope": "55Mn", "quadrupole_coupling_size_MHz": 7.49, "highest_NQR_line_MHz": 2.25}, "Mn2": {"Vzz_1e21_V_per_m2": 1.28, "asymmetry": 0.0, "isotope": "55Mn", "quadrupole_coupling_size_MHz": 10.2, "highest_NQR_line_MHz": 3.07}, "Co": {"Vzz_1e21_V_per_m2": -0.39, "asymmetry": 0.0, "isotope": "59Co", "quadrupole_coupling_size_MHz": 4.01, "highest_NQR_line_MHz": 0.859}, "Ir": {"Vzz_1e21_V_per_m2": 1.86, "asymmetry": 0.0, "Vzz_axis": "along c", "isotope": "191Ir", "quadrupole_coupling_size_MHz": 36.8, "highest_NQR_line_MHz": 18.4}, "Ge": {"Vzz_1e21_V_per_m2": 0.44, "asymmetry": 0.92, "isotope": "73Ge", "quadrupole_coupling_size_MHz": 2.07, "highest_NQR_line_MHz": 0.32}}}, "ground_state": {"method": "r²SCAN", "program": "dft", "energy_above_hull_meV_per_atom": 171, "magnetic_order": "none"}, "notes_on_the_results": {"notes": ["By Löwdin's projections in the DFT code, Ir's d orbitals hold 8.05 electrons, and dxy + dx²−y² − (dxz + dyz)/2 − dz² is +0.01, with z along the axis of Vzz. These counts move charge from anions to cations, so they compare only between sites with like neighbours, and to about 0.03 electron. A positive imbalance makes Vzz more positive, but uneven p orbitals, which aren't counted, often outweigh it.", "The gradient at Ir is less sure than the known error says.", "At Ti, Mn1, Mn2, Co and Ge, a coarser mesh of k-points may change the gradient by up to a quarter, or by 0.04 × 10²¹ V/m² where it is small.", "Where the asymmetry is near 1, Vzz's sign and axis say little.", "The remaining notes are on the crystal's structure and ground state.", "The ground state's bands, in r²SCAN, touch or overlap only slightly, and that functional can close a real gap."]}, "run_times": {"this_property": ["r²SCAN single point with electric field gradients (8 atoms, 3,920 k-points): 57 s on 4 vCPUs (Intel Xeon).", "r²SCAN single point with electric field gradients on a coarser k-mesh as a check (8 atoms, 1,792 k-points): 2.0 min on 4 vCPUs (Intel Xeon).", "r²SCAN single point (8 atoms, 864 k-points): 44 s on 4 vCPUs (AMD EPYC).", "Together these used 15 vCPU-minutes."]}}